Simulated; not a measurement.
{"formula": "Ba2PtSnO6", "space_group": "R-3m", "property": "band gap under pressure", "method": {"name": "r²SCAN, from cells of slightly less and more volume with the shape and atoms relaxed, at 0 K", "program": "dft", "known_error": "In our tests of r²SCAN on nine mostly stiff crystals without moments, the gap's dE/d ln V was on average 1.0 eV from the measured one and its dE/dP 7 meV per GPa, though a soft crystal's error per GPa can be many times that."}, "notes": ["The slopes leave out spin–orbit coupling, which can change them.", "The remaining notes are on the crystal's structure and ground state.", "In our tests on compounds of Rh, Ir, Pd, Pt or Au with oxygen or a halogen, the gap in r²SCAN was typically 30 to 50% narrower than HSE06's, which may itself be too wide."], "caution": "Some of these results are doubtful; see the notes after them.", "values": {"gap_slope_with_pressure_meV_per_GPa": 32.7, "gap_slope_with_log_volume_eV": -3.93, "least_direct_gap_slope_with_log_volume_eV": -3.52, "hydrostatic_bulk_modulus_GPa": 120}, "structure": {"cell": {"a": 5.838, "c": 29.654}, "sites": [["Ba", "6c", 0, 0, 0.1282], ["Ba", "6c", 0, 0, 0.2862], ["Pt", "3a", 0, 0, 0], ["Pt", "3b", 0, 0, 0.5], ["Sn", "6c", 0, 0, 0.4071], ["O", "18h", 0.1526, 0.8474, 0.4555], ["O", "18h", 0.1606, 0.8394, 0.0402]], "relaxed_in": "r²SCAN", "starting_structure": "a calculated one from the Alexandria database"}, "ground_state": {"method": "r²SCAN", "program": "dft", "energy_above_hull_meV_per_atom": 64, "band_gap_eV": 1.58, "band_gap_with_spin_orbit_eV": 1.49, "magnetic_order": "none"}, "notes_on_the_results": {"notes": ["With 2% less and more volume (steps of 0.02 in ln V), and the shape and atoms relaxed, the pressure changes by +2.52 and −2.29 GPa, which is a bulk modulus of 120 GPa. Each 1% of volume changes a by 0.36% and c by 0.27%.", "The r²SCAN gap changes by +80 meV when squeezed and by −77 meV when stretched, so dE/d ln V is −3.93 eV and dE/dP is 32.7 meV per GPa.", "The least direct gap changes by +71 meV when squeezed and by −69 meV when stretched, so its dE/d ln V is −3.52 eV and its dE/dP is 29.2 meV per GPa.", "A small strain leads to a lower energy, so the structure may be unstable, and these results are for it with its symmetry kept."]}, "run_times": {"this_property": ["r²SCAN relaxation in a fixed cell, 5 runs (20 atoms, 196 k-points): from 10 s (2 steps) to 23 s (7 steps) on 16 vCPUs (AMD EPYC), summing to 77 s.", "r²SCAN single point with band energies, 3 runs (20 atoms, 32 k-points, bands at 22 k-points): 14 to 15 s each on 4 vCPUs (AMD EPYC), summing to 44 s.", "Together these used 23 vCPU-minutes."]}}